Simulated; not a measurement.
{"formula": "Mg3Fe3(PO4)4", "space_group": "P1", "property": "magnetic ordering temperature, exchange couplings and magnons", "method": {"name": "r²SCAN+U (U = 2.5 eV on Fe) fit to collinear orders' energies, with a classical Monte Carlo", "program": "The DFT code and UppASD 6.0.2", "known_error": "On oxides and fluorides with a U it was mostly too low, and came within a quarter of the measured ordering temperature for 7 of 9 in our first test but only 1 of 11 in a second, where it gave 0.1 to 2 times the measured one, and it was far too high for a ferromagnetic iodide."}, "notes": ["These values belong to the calculated collinear order, which may well not be the real one, and another order would have others.", "The couplings are from the energies of collinear orders, with the relaxed crystal held. 24 runs were made, in cells of up to 52 atoms. The k-meshes have 16 to 32 points.", "The model leaves out anisotropy, which can hold a collinear order against a small gain.", "The Curie–Weiss temperature is much rougher than an ordering temperature, and can have the wrong sign where couplings compete.", "A coupling's neighbours are the number of such pairs that an atom of its first site has, on average.", "With the same couplings, quantum spins S would have mean-field and Curie–Weiss temperatures (S + 1)/S times as large as these classical ones.", "With a U the couplings and magnons may still be too strong. Classical spins order too low, which can hide that in the temperature.", "An element's sites are numbered as they come in the structure.", "The remaining notes are on the crystal's structure and ground state.", "In our tests on oxides, the gap in r²SCAN with a U missed measured ones by 0.5 eV on average, and was about as often too wide as too narrow.", "r²SCAN+U can choose the wrong magnetic order, or give one to a crystal that really has none."], "caution": "Some of these results are doubtful; see the notes after them.", "structure": {"cell": {"a": 5.141, "b": 7.62, "c": 8.31, "alpha": 90.2, "beta": 90.29, "gamma": 94.63}, "sites": [["Mg", "1a", 0, 0, 0], ["Mg", "1a", 0.0946, 0.1108, 0.6477], ["Mg", "1a", 0.503, 0.4981, 0.5016], ["Fe", "1a", 0.4134, 0.377, 0.1477], ["Fe", "1a", 0.5943, 0.6167, 0.8557], ["Fe", "1a", 0.9155, 0.8812, 0.3553], ["P", "1a", 0.0415, 0.6985, 0.6935], ["P", "1a", 0.4651, 0.7986, 0.1927], ["P", "1a", 0.5381, 0.1983, 0.8059], ["P", "1a", 0.9672, 0.2989, 0.3121], ["O", "1a", 0.0483, 0.2378, 0.1423], ["O", "1a", 0.0621, 0.8596, 0.5821], ["O", "1a", 0.1823, 0.4389, 0.3639], ["O", "1a", 0.2008, 0.8801, 0.1949], ["O", "1a", 0.3067, 0.6189, 0.6949], ["O", "1a", 0.3148, 0.0645, 0.8587], ["O", "1a", 0.4469, 0.2593, 0.6385], ["O", "1a", 0.4419, 0.6381, 0.0792], ["O", "1a", 0.5633, 0.3557, 0.9238], ["O", "1a", 0.5517, 0.7422, 0.363], ["O", "1a", 0.6812, 0.9345, 0.1361], ["O", "1a", 0.7001, 0.3762, 0.3096], ["O", "1a", 0.8011, 0.1165, 0.8016], ["O", "1a", 0.8254, 0.5621, 0.6365], ["O", "1a", 0.958, 0.7555, 0.8642], ["O", "1a", 0.9537, 0.1434, 0.4302]], "relaxed_in": "r²SCAN+U (U = 2.5 eV on Fe)", "starting_structure": "a calculated one from the Materials Project"}, "values": {"curie_temperature_K": null, "mean_field_temperature_K": null, "curie_weiss_temperature_K": -2.1, "model_keeps_the_order": false, "magnon_bandwidth_meV": null, "mean_spins_with_what_they_induce_μB": {"Fe1": 4.0, "Fe2": 4.0, "Fe3": 4.0}, "chief_couplings": [{"pair": "Fe1–Fe2", "distance_Å": 3.14, "neighbours": 1, "spins": "parallel", "J_meV": 3.11}, {"pair": "Fe1–Fe2", "distance_Å": 5.3, "neighbours": 1, "spins": "parallel", "J_meV": -0.05}, {"pair": "Fe1–Fe2", "distance_Å": 6.2, "neighbours": 1, "spins": "parallel", "J_meV": -0.06}, {"pair": "Fe1–Fe2", "distance_Å": 6.41, "neighbours": 1, "spins": "parallel", "J_meV": -0.06}, {"pair": "Fe1–Fe3", "distance_Å": 4.73, "neighbours": 1, "spins": "opposed", "J_meV": -0.21}, {"pair": "Fe1–Fe3", "distance_Å": 4.76, "neighbours": 1, "spins": "opposed", "J_meV": -0.18}, {"pair": "Fe1–Fe3", "distance_Å": 5.05, "neighbours": 1, "spins": "opposed", "J_meV": -0.43}, {"pair": "Fe1–Fe3", "distance_Å": 5.09, "neighbours": 1, "spins": "opposed", "J_meV": -0.51}, {"pair": "Fe2–Fe3", "distance_Å": 4.83, "neighbours": 1, "spins": "opposed", "J_meV": -0.58}, {"pair": "Fe2–Fe3", "distance_Å": 4.86, "neighbours": 1, "spins": "opposed", "J_meV": -0.53}, {"pair": "Fe2–Fe3", "distance_Å": 5.89, "neighbours": 1, "spins": "opposed", "J_meV": -0.08}, {"pair": "Fe2–Fe3", "distance_Å": 7.27, "neighbours": 1, "spins": "opposed", "J_meV": 0.06}, {"pair": "Fe1–Fe1", "distance_Å": 5.14, "neighbours": 2, "spins": "parallel", "J_meV": -0.46}, {"pair": "Fe2–Fe2", "distance_Å": 5.14, "neighbours": 2, "spins": "parallel", "J_meV": -0.41}, {"pair": "Fe3–Fe3", "distance_Å": 5.14, "neighbours": 2, "spins": "parallel", "J_meV": -0.42}]}, "ground_state": {"method": "r²SCAN+U", "program": "dft", "energy_above_hull_meV_per_atom": 7, "magnetic_order": "ferrimagnetic", "kind_of_order_is_decided_in_this_method": false}, "notes_on_the_results": {"notes": ["They are fitted to E = −Σ J e·e over pairs of unit vectors, so a positive J favours parallel spins. There are 16 couplings, out to 7.3 Å, which take in those of longer bonds. Of the couplings, 1 is too small to tell from none, and taken as none. The fit has no separate term for one bond within that reach. The fit misses the energies by 0.02 meV per spin, where those energies span 3.1 meV per spin. One of the orders lies 0.29 meV per spin below the calculated order.", "All of one atom's couplings add up to: Fe1 +3.35, Fe2 +3.26, Fe3 +1.63 meV. In such a sum each counts as positive where it favours this order. In the model, parallel spins lie 1.6 meV per spin above this order, with the structure held.", "Cooled in UppASD, the model ends in a spiral or canted state, 0.42 meV per spin below this order. That gain is 23.4% of the cooled state's energy. In that state the Fe1–Fe1 pairs at 5.14 Å that are parallel in this order have a mean cosine of −0.85, and the Fe3–Fe3 pairs at 5.14 Å that are parallel in this order have a mean cosine of −0.85.", "In a classical Monte Carlo (UppASD) the cooled state orders at 3.5 K, against 16 K in mean field. Since that state isn't the collinear order that was calculated, neither of its temperatures is given as a value. In a ferrimagnet the Curie–Weiss temperature describes only the susceptibility far above the transition, and says little about the transition itself.", "The remaining notes are on the crystal's structure and ground state.", "The magnetic order is undecided, since the lowest states are too close to rank with confidence."]}, "run_times": {"this_property": ["r²SCAN+U single point, 24 runs (spin-polarised): from 19 s (26 atoms, 32 k-points) to 56 s (52 atoms, 18 k-points) on 16 vCPUs (AMD EPYC), summing to 14 min.", "UppASD, classical Heisenberg Monte Carlo temperature scan with the model's ground state (3 spins and 15 couplings per cell, supercells of some thousands of spins): 72 s on 16 vCPUs (AMD EPYC).", "Together these used 4.0 vCPU-hours."]}}